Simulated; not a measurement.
{"material": "amorphous SiO₂/largely crystalline HfO₂ with an oxide layer of Ca", "family": "dipole layers between amorphous silica and largely crystalline hafnia", "design": {"dopant": "Ca", "codopant": null, "share": 50}, "added_cations_1e14_per_cm2": {"Ca": 7.26}, "method": "Learned potentials made this structure. NEP89 quenched the two films, and PET-MAD relaxed them, and then, with every mass set to 25 u, melted the middle of the stack at 5000 K, held it at 3200 K for 4.5 ps, cooled it to 1400 K in 9 ps and then to 100 K, and relaxed it. r²SCAN at 500 eV (PAW, Γ point, dipole correction) then relaxed it for up to 12 steps, towards 0.12 eV/Å. Atoms tagged 0 stayed where the potentials put them, and those tagged 2 moved as one body. The undoped stacks' and crystalline oxides' values were calculated beforehand in the DFT code, with the same PAW files. A threshold shift is the vacuum step of a blank, which is the same stack with a layer of HfO₂, less this stack's.", "check_against_measurements": "This method missed its check: for six elements, differences between mean shifts were 0.32 V off, where 0.25 was allowed and predicting no change gives 0.44. That supports a large change's direction, and not its size. The other quantities are unchecked. No measured shift was compared for Ca.", "limits": "There is no silicon channel, gate metal or fixed charge, and the layer was put at the interface by hand. The potentials have no explicit long-range electrostatics. PET-MAD's energies favour large dipoles more than r²SCAN's do, so it probably exaggerates differences between layers. The slab's free faces can set its gap. The melt's height is fixed by an assumed volume for each oxide, which the added thickness mostly repeats.", "note": "This is one small glass. Its step scatters from glass to glass by 0.6 to 1.2 V, depending on the layer, so only the mean of many is a prediction. A state's shares are as the DFT code divides it among the atoms, and another division would give other shares.", "zero_of_the_shifts": "The blank only adds HfO₂ to HfO₂, which should shift nothing, yet its vacuum step lies 0.26 ± 0.05 V from that of the stack with no layer, for an unknown cause. So the zero of these shifts is unsure by about that much, and those from the blank were mostly more negative than the measured ones.", "threshold_shift_of_all_cells_V": {"mean": -0.842, "standard_error": 0.079, "cells": 128, "mean_from_the_stack_with_no_layer": -0.578}, "r2SCAN": {"vacuum_step_hafnia_less_silica_eV": -1.296, "slab_gap_eV": 4.163, "highest_filled_state_shares": {"O": 0.95, "Si": 0.02, "Hf": 0.01, "Ca": 0.02}, "lowest_empty_state_shares": {"O": 0.39, "Si": 0.0, "Hf": 0.61, "Ca": 0.0}, "threshold_shift_V": -0.312, "largest_force_left_eV_per_angstrom": 0.195, "dopants": {"Ca": {"effective_coordination_number": 4.96, "oxygen_bond_angstrom": 2.362, "share_of_its_oxygens_on_Si": 0.56, "share_of_its_oxygens_on_Hf": 0.62}}, "Si_O_Si_bridges": 41, "oxygens_on_one_Si": 14, "O_O_bonds": 0}, "structure_from_the_learned_potentials": {"cell_angstrom": [10.5, 10.5, 28.0], "elements": "O O O Si O Si O Si O O O Si Si O Si O Si O O Si O O O Si Si O O O Si Si O Si O Si O Si O Si O Si O O Si O Si O O O O Si O O O O O O O O O O Si O Si O Si O O O O O Si O Hf Hf O Hf O O O O O O Hf O Hf Hf O Hf O Hf O O O O O Hf Hf Hf O O Hf O Hf O O O O Hf Hf O O O Hf O O O Hf O O Hf O O O Hf O O O O O O Hf O Hf O O O Hf O O Hf O O Hf O O O Ca O Ca O Ca O Ca Ca Ca O O O Ca Ca", "tags": "1110100110100011111010010000001110010101011001001011010100111100100011102221121221221211112211121112121211212121221211222122212121112122121212211111111111111111", "positions_angstrom": [[2.303, 5.96, 9.797], [5.328, 3.486, 10.167], [4.78, 0.361, 9.772], [3.048, 6.274, 8.331], [8.533, 6.205, 13.55], [3.704, 4.766, 5.866], [3.866, 1.414, 7.376], [4.692, 0.463, 11.397], [1.193, 10.163, 12.323], [5.513, 8.206, 5.251], [8.368, 3.5, 13.489], [8.765, 9.824, 6.184], [5.03, 0.634, 8.193], [2.208, 0.648, 5.427], [2.232, 9.371, 11.384], [5.908, 0.215, 12.461], [5.708, 7.353, 8.9], [2.403, 10.27, 14.718], [8.449, 1.712, 9.709], [8.962, 6.721, 6.375], [2.258, 7.759, 11.566], [8.94, 5.704, 7.655], [10.147, 10.12, 5.339], [1.217, 6.585, 10.927], [7.987, 1.631, 8.17], [7.657, 6.452, 5.404], [0.04, 3.918, 8.812], [5.44, 9.821, 7.302], [5.764, 9.775, 5.695], [8.961, 4.293, 8.451], [4.017, 1.902, 11.734], [5.98, 9.896, 13.95], [1.266, 1.61, 8.655], [3.611, 1.467, 5.776], [2.461, 5.691, 5.263], [6.438, 4.688, 10.327], [8.666, 0.412, 7.374], [9.549, 1.043, 10.672], [1.766, 6.825, 7.51], [1.06, 0.014, 8.87], [6.324, 6.992, 7.448], [7.858, 4.438, 9.602], [3.924, 3.387, 11.031], [6.371, 1.542, 8.243], [6.106, 6.777, 5.843], [0.775, 8.318, 14.08], [8.414, 3.063, 7.521], [5.112, 5.533, 5.44], [2.142, 9.843, 9.845], [1.471, 6.856, 5.901], [6.559, 8.364, 9.778], [10.163, 10.345, 9.696], [4.819, 0.511, 5.099], [0.83, 5.66, 12.26], [8.879, 8.308, 6.78], [8.906, 0.287, 11.879], [3.632, 4.993, 7.486], [3.628, 3.132, 5.453], [10.41, 7.311, 10.394], [0.177, 2.256, 10.943], [1.006, 9.948, 13.98], [6.912, 5.042, 11.805], [1.202, 9.896, 5.846], [1.726, 8.403, 5.366], [7.528, 4.868, 13.313], [1.096, 9.805, 7.45], [4.09, 7.516, 8.529], [7.354, 10.024, 5.367], [6.178, 5.253, 14.156], [2.467, 3.352, 10.223], [1.028, 2.884, 9.633], [10.402, 6.494, 5.633], [4.025, 9.256, 22.467], [9.282, 9.251, 22.479], [5.171, 0.503, 22.901], [2.745, 9.124, 18.665], [3.984, 9.917, 17.301], [0.245, 2.251, 21.082], [1.362, 8.926, 17.191], [5.497, 5.755, 21.082], [5.168, 4.006, 22.896], [4.676, 3.658, 15.779], [4.021, 5.753, 22.466], [8.027, 2.252, 20.896], [8.246, 2.014, 18.696], [1.362, 0.503, 21.364], [1.583, 4.013, 19.156], [0.218, 7.249, 17.516], [6.702, 0.466, 19.195], [0.533, 4.086, 17.035], [0.248, 9.253, 21.084], [8.023, 5.755, 20.895], [1.914, 0.571, 19.124], [1.742, 5.853, 17.144], [7.141, 3.929, 19.192], [1.357, 7.502, 21.36], [5.74, 3.797, 17.401], [5.731, 0.359, 17.146], [9.753, 5.349, 17.993], [2.731, 0.508, 22.839], [4.063, 4.632, 14.13], [10.424, 7.498, 22.894], [2.943, 5.852, 18.786], [5.167, 7.504, 22.897], [6.786, 7.481, 19.33], [7.001, 2.127, 17.112], [7.986, 0.504, 22.857], [7.887, 9.207, 18.789], [4.022, 2.253, 22.469], [2.612, 3.285, 13.994], [2.77, 5.75, 20.877], [1.864, 2.464, 16.966], [1.359, 4.001, 21.362], [2.776, 9.264, 20.879], [9.212, 0.229, 18.485], [5.502, 9.256, 21.087], [2.852, 2.397, 18.738], [4.192, 4.29, 18.633], [2.728, 4.004, 22.835], [9.279, 2.249, 22.478], [0.242, 5.75, 21.078], [3.888, 7.475, 18.296], [7.982, 7.504, 22.852], [6.613, 4.004, 21.378], [10.424, 4.0, 22.896], [5.149, 8.514, 14.064], [2.775, 2.251, 20.878], [0.268, 4.733, 15.107], [2.728, 7.505, 22.829], [9.717, 2.658, 17.533], [7.926, 5.872, 18.733], [6.786, 5.552, 17.138], [9.277, 5.749, 22.478], [6.921, 9.231, 17.054], [7.981, 4.003, 22.852], [8.031, 9.261, 20.896], [10.418, 6.483, 14.145], [10.429, 0.5, 22.899], [4.558, 1.919, 17.857], [6.617, 0.504, 21.381], [9.617, 7.246, 15.858], [5.502, 2.254, 21.088], [6.612, 7.504, 21.379], [3.356, 6.403, 14.286], [1.498, 7.44, 19.301], [4.033, 4.632, 12.052], [0.393, 0.596, 16.984], [10.408, 0.479, 14.602], [7.265, 7.449, 15.324], [7.518, 9.55, 14.205], [4.427, 7.158, 12.336], [3.76, 9.693, 11.824], [8.368, 1.133, 13.855], [0.608, 3.473, 13.152], [3.376, 1.71, 15.32], [5.487, 0.507, 15.096], [9.197, 7.704, 18.675], [5.615, 5.971, 9.792], [3.258, 8.334, 15.494], [8.656, 8.617, 10.628]]}, "structure_after_r2SCAN": {"cell_angstrom": [10.5, 10.5, 28.0], "elements": "O O O Si O Si O Si O O O Si Si O Si O Si O O Si O O O Si Si O O O Si Si O Si O Si O Si O Si O Si O O Si O Si O O O O Si O O O O O O O O O O Si O Si O Si O O O O O Si O Hf Hf O Hf O O O O O O Hf O Hf Hf O Hf O Hf O O O O O Hf Hf Hf O O Hf O Hf O O O O Hf Hf O O O Hf O O O Hf O O Hf O O O Hf O O O O O O Hf O Hf O O O Hf O O Hf O O Hf O O O Ca O Ca O Ca O Ca Ca Ca O O O Ca Ca", "tags": "1110100110100011111010010000001110010101011001001011010100111100100011102221121221221211112211121112121211212121221211222122212121112122121212211111111111111111", "positions_angstrom": [[2.306, 5.908, 9.772], [5.207, 3.491, 9.858], [4.67, 0.241, 9.698], [3.048, 6.274, 8.331], [8.603, 5.712, 13.353], [3.704, 4.766, 5.866], [3.866, 1.414, 7.376], [4.651, 0.356, 11.304], [0.952, 9.898, 12.307], [5.513, 8.206, 5.251], [7.986, 3.098, 13.705], [8.765, 9.824, 6.184], [5.03, 0.634, 8.193], [2.208, 0.648, 5.427], [2.12, 9.276, 11.38], [5.935, -0.087, 12.182], [5.72, 7.359, 8.915], [2.197, 10.021, 14.681], [8.414, 1.74, 9.716], [8.962, 6.721, 6.375], [2.319, 7.666, 11.536], [8.94, 5.704, 7.655], [10.147, 10.12, 5.339], [1.225, 6.515, 10.92], [7.987, 1.631, 8.17], [7.657, 6.452, 5.404], [0.04, 3.918, 8.812], [5.44, 9.821, 7.302], [5.764, 9.775, 5.695], [8.961, 4.293, 8.451], [4.214, 1.88, 11.64], [6.079, 9.389, 13.5], [1.198, 1.547, 8.63], [3.611, 1.467, 5.776], [2.461, 5.691, 5.263], [6.386, 4.576, 10.228], [8.666, 0.412, 7.374], [9.468, 1.024, 10.693], [1.766, 6.825, 7.51], [0.96, -0.046, 8.888], [6.324, 6.992, 7.448], [7.839, 4.477, 9.56], [3.94, 3.291, 10.872], [6.371, 1.542, 8.243], [6.106, 6.777, 5.843], [0.805, 7.91, 13.945], [8.414, 3.063, 7.521], [5.112, 5.533, 5.44], [2.03, 9.739, 9.843], [1.471, 6.856, 5.901], [6.524, 8.359, 9.838], [10.073, 10.321, 9.733], [4.819, 0.511, 5.099], [0.95, 5.41, 12.124], [8.879, 8.308, 6.78], [8.848, 0.39, 11.969], [3.632, 4.993, 7.486], [3.628, 3.132, 5.453], [10.383, 7.288, 10.595], [0.15, 2.203, 10.901], [0.826, 9.556, 13.937], [6.8, 4.483, 11.758], [1.202, 9.896, 5.846], [1.726, 8.403, 5.366], [7.425, 4.515, 13.262], [1.096, 9.805, 7.45], [4.09, 7.516, 8.529], [7.354, 10.024, 5.367], [6.133, 5.223, 14.01], [2.43, 3.232, 10.204], [0.983, 2.822, 9.587], [10.402, 6.494, 5.633], [4.263, 8.588, 22.162], [9.52, 8.584, 22.174], [5.41, -0.164, 22.596], [3.013, 8.451, 18.376], [4.254, 9.203, 16.96], [0.484, 1.584, 20.777], [1.617, 8.262, 16.926], [5.735, 5.087, 20.776], [5.406, 3.338, 22.591], [4.991, 3.152, 15.446], [4.259, 5.085, 22.161], [8.266, 1.584, 20.591], [8.482, 1.368, 18.399], [1.601, -0.164, 21.059], [1.826, 3.359, 18.885], [0.456, 6.603, 17.282], [6.902, -0.206, 18.866], [0.754, 3.475, 16.718], [0.486, 8.585, 20.778], [8.261, 5.087, 20.59], [2.201, -0.082, 18.806], [1.98, 5.188, 16.88], [7.376, 3.263, 18.888], [1.596, 6.834, 21.055], [6.009, 3.149, 17.088], [5.972, -0.304, 16.859], [9.997, 4.719, 17.711], [2.97, -0.16, 22.534], [4.146, 4.334, 14.016], [10.663, 6.83, 22.589], [3.197, 5.187, 18.505], [5.405, 6.836, 22.592], [7.032, 6.836, 19.012], [7.273, 1.464, 16.776], [8.224, -0.164, 22.552], [8.149, 8.551, 18.487], [4.26, 1.585, 22.163], [2.787, 2.898, 13.889], [3.009, 5.082, 20.572], [2.112, 1.898, 16.684], [1.597, 3.334, 21.056], [3.014, 8.596, 20.574], [9.453, -0.405, 18.261], [5.741, 8.588, 20.782], [3.105, 1.775, 18.432], [4.438, 3.61, 18.324], [2.966, 3.337, 22.53], [9.518, 1.581, 22.173], [0.481, 5.082, 20.773], [4.182, 6.817, 18.199], [8.22, 6.836, 22.547], [6.851, 3.336, 21.073], [10.663, 3.332, 22.591], [4.999, 8.218, 13.658], [3.013, 1.583, 20.573], [0.357, 4.233, 14.838], [2.967, 6.838, 22.524], [9.961, 2.042, 17.295], [8.171, 5.225, 18.441], [7.04, 4.898, 16.85], [9.515, 5.082, 22.172], [7.232, 8.623, 16.71], [8.22, 3.335, 22.547], [8.27, 8.593, 20.591], [10.476, 6.032, 13.961], [10.667, -0.167, 22.594], [4.761, 1.274, 17.423], [6.855, -0.163, 21.076], [9.731, 6.712, 15.702], [5.74, 1.586, 20.783], [6.85, 6.837, 21.074], [3.259, 5.995, 14.21], [1.737, 6.779, 19.006], [4.019, 4.485, 11.944], [0.671, -0.009, 16.774], [10.139, -0.144, 14.667], [7.384, 6.929, 15.109], [7.56, 8.776, 13.429], [4.42, 6.772, 12.044], [3.532, 9.855, 11.891], [8.201, 0.899, 14.065], [0.951, 3.18, 12.889], [3.634, 1.246, 15.038], [5.921, -0.048, 14.788], [9.464, 7.057, 18.473], [5.642, 5.987, 9.888], [3.193, 8.014, 15.097], [8.508, 8.595, 11.142]]}, "run_times": ["melt and quench of 2 cells with the learned potential PET-MAD, 64 runs (160 atoms): 2,224 to 5,007 s each on 4 vCPUs (AMD EPYC, Intel Xeon).", "r²SCAN relaxation, 128 runs (160 atoms): 94 to 841 s each on 16 vCPUs (AMD EPYC, Intel Xeon).", "HSE06 single point, 4 runs (160 atoms): 440 to 697 s each on 16 vCPUs (AMD EPYC, Intel Xeon)."]}